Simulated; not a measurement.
{"material": "amorphous SiO₂/largely crystalline HfO₂ with an oxide layer of 75% Ti and 25% Eu", "family": "dipole layers between amorphous silica and largely crystalline hafnia", "design": {"dopant": "Eu", "codopant": "Ti", "share": 75}, "added_cations_1e14_per_cm2": {"Eu": 1.81, "Ti": 5.44}, "method": "Learned potentials made this structure. NEP89 quenched the two films, and PET-MAD relaxed them, and then, with every mass set to 25 u, melted the middle of the stack at 5000 K, held it at 3200 K for 4.5 ps, cooled it to 1400 K in 9 ps and then to 100 K, and relaxed it. r²SCAN in VASP at 420 eV (PAW, Γ point, dipole correction) then relaxed it for up to 12 steps, towards 0.12 eV/Å. Atoms tagged 0 stayed where the potentials put them, and those tagged 2 moved as one body. A threshold shift is the vacuum step of a blank, which is the same stack with a layer of HfO₂, less this stack's. The learned potential is poor for open 4f shells, so it melted Y in place of Eu, and only the DFT relaxation tells the two apart. There Eu is trivalent, with its 4f electrons held in the core, so their levels are left out of the gap. Our DFT code has no PAW file of Eu, Gd or Yb with 4f in the core, so VASP calculated these cells. The undoped ones are our DFT code's.", "check_against_measurements": "This method missed its check: for six elements, differences between mean shifts were 0.32 V off, where 0.25 was allowed and predicting no change gives 0.44. That supports a large change's direction, and not its size. The other quantities are unchecked. No measured shift was compared for Eu. Measured with Ti alone, in other stacks: about +0.25 V for 1 nm of its oxide (Maeng et al., Applied Physics Letters 96, 082905, 2010).", "limits": "There is no silicon channel, gate metal or fixed charge, and the layer was put at the interface by hand. The potentials have no explicit long-range electrostatics. PET-MAD's energies favour large dipoles more than r²SCAN's do, so it probably exaggerates differences between layers. The slab's free faces can set its gap. The melt's height is fixed by an assumed volume for each oxide, which the added thickness mostly repeats.", "note": "This is one small glass. Its step scatters from glass to glass by 0.6 to 1.2 V, depending on the layer, so only the mean of many is a prediction. A state's shares are of its weight inside VASP's PAW spheres, and another division would give other shares.", "zero_of_the_shifts": "The blank only adds HfO₂ to HfO₂, which should shift nothing, yet its vacuum step lies 0.26 ± 0.05 V from that of the stack with no layer, for an unknown cause. So the zero of these shifts is unsure by about that much, and those from the blank were mostly more negative than the measured ones. This layer's mean shift is negative from the blank and positive from the stack with no layer, so the calculation doesn't show which way it moves a threshold.", "threshold_shift_of_all_cells_V": {"mean": -0.197, "standard_error": 0.057, "cells": 125, "mean_from_the_stack_with_no_layer": 0.061}, "r2SCAN": {"vacuum_step_hafnia_less_silica_eV": -0.645, "slab_gap_eV": 2.977, "highest_filled_state_shares": {"Si": 0.0, "O": 0.95, "Hf": 0.05, "Ti": 0.0, "Eu": 0.0}, "lowest_empty_state_shares": {"Si": 0.01, "O": 0.1, "Hf": 0.03, "Ti": 0.86, "Eu": 0.0}, "threshold_shift_V": -1.376, "largest_force_left_eV_per_angstrom": 0.092, "dopants": {"Eu": {"effective_coordination_number": 5.31, "oxygen_bond_angstrom": 2.303, "share_of_its_oxygens_on_Si": 0.11, "share_of_its_oxygens_on_Hf": 1.0}, "Ti": {"effective_coordination_number": 4.28, "oxygen_bond_angstrom": 1.865, "share_of_its_oxygens_on_Si": 0.42, "share_of_its_oxygens_on_Hf": 0.65}}, "Si_O_Si_bridges": 40, "oxygens_on_one_Si": 16, "O_O_bonds": 0}, "structure_from_the_learned_potentials": {"cell_angstrom": [10.5, 10.5, 29.0], "elements": "Si O O Si O O Si O O O O O O O O O O O Si Si O Si O O O O Si Si O O Si O O Si Si O Si O Si Si O O O O Si Si O O O O O O O Si Si O O O Si Si Si O O Si O O O Si O O O Si O Hf Hf O Hf O O O Hf O O Hf O O O O O O Hf Hf Hf O O O O Hf O Hf Hf O O Hf Hf O O Hf O Hf Hf O Hf O Hf O Hf O O O O O Hf O O Hf O O O Hf O O O O O O O O O O O Hf O Hf Ti O O O O O O Ti Ti O Ti Ti O O Eu O Eu Ti O O O O O", "tags": "11011001011100100110111101100100010001010000011110010010001101101000101011122212211221222112121122221112122112222112111122112212112121122122111211111111111111111111111", "positions_angstrom": [[1.298, 4.419, 12.417], [3.368, 6.891, 9.724], [6.627, 9.704, 5.427], [9.879, 1.087, 11.026], [7.937, 6.456, 12.242], [6.718, 4.893, 7.621], [4.509, 2.993, 8.334], [5.87, 2.957, 9.208], [7.6, 8.615, 7.719], [7.938, 3.734, 13.151], [5.506, 7.364, 12.526], [7.062, 10.114, 9.771], [5.556, 5.339, 5.284], [1.045, 4.351, 5.945], [3.855, 9.572, 9.816], [8.348, 3.036, 8.284], [1.243, 9.675, 5.558], [7.737, 4.557, 10.234], [2.933, 8.319, 10.387], [0.204, 8.68, 6.334], [1.088, 8.952, 13.675], [7.1, 0.027, 11.345], [6.846, 7.851, 15.22], [1.333, 8.581, 10.229], [4.457, 6.346, 7.403], [8.378, 0.991, 11.563], [2.684, 9.071, 13.395], [7.862, 9.688, 6.504], [9.864, 2.401, 6.247], [10.122, 2.643, 10.612], [4.021, 10.445, 8.444], [7.293, 3.114, 5.836], [2.915, 6.08, 5.311], [1.084, 3.035, 9.916], [3.371, 5.82, 8.466], [4.822, 3.277, 6.755], [7.117, 3.914, 8.865], [10.22, 0.196, 9.729], [1.555, 5.878, 6.2], [6.887, 7.568, 11.722], [3.652, 4.265, 8.884], [3.831, 10.454, 5.323], [1.917, 5.953, 7.781], [3.85, 1.557, 8.533], [6.113, 4.17, 6.282], [7.935, 3.131, 14.684], [6.725, 7.526, 10.094], [3.084, 8.35, 12.001], [5.86, 0.811, 11.926], [1.891, 1.73, 6.176], [5.171, 9.845, 7.462], [1.519, 4.381, 10.764], [8.015, 0.734, 6.992], [0.844, 2.901, 6.681], [10.499, 10.166, 13.689], [9.223, 9.119, 5.826], [2.683, 10.059, 7.608], [0.941, 3.118, 8.294], [0.026, 9.125, 9.479], [7.62, 8.644, 9.315], [2.395, 0.167, 6.121], [3.142, 0.165, 13.304], [7.34, 9.09, 12.101], [8.362, 2.306, 6.813], [10.312, 5.068, 12.612], [4.749, 7.971, 5.404], [0.517, 7.113, 5.943], [4.431, 6.442, 5.789], [9.143, 8.361, 9.865], [0.293, 8.938, 7.941], [2.036, 1.817, 10.433], [5.069, 9.499, 5.863], [7.588, 8.598, 18.664], [5.882, 1.998, 19.518], [5.12, 1.296, 13.698], [3.583, 9.057, 21.897], [4.7, 7.308, 22.186], [6.066, 0.305, 23.658], [0.379, 0.74, 14.786], [3.582, 5.562, 21.897], [4.698, 0.307, 22.183], [1.876, 0.386, 19.754], [2.386, 6.232, 16.068], [7.364, 9.051, 23.286], [3.583, 2.059, 21.895], [0.018, 7.34, 20.065], [8.834, 5.554, 21.897], [6.11, 2.051, 21.699], [8.508, 0.301, 23.708], [7.102, 5.68, 18.376], [6.709, 5.981, 16.336], [2.115, 9.055, 23.29], [1.262, 5.134, 19.554], [3.259, 3.809, 23.709], [2.135, 8.759, 18.462], [4.64, 1.714, 17.865], [8.508, 3.8, 23.707], [4.698, 3.81, 22.183], [8.513, 7.303, 23.714], [7.36, 2.05, 23.284], [0.629, 2.016, 16.188], [7.857, 10.348, 16.5], [9.433, 3.242, 15.336], [2.113, 2.058, 23.285], [3.253, 7.389, 17.468], [0.817, 3.808, 23.659], [8.835, 9.051, 21.897], [8.694, 10.456, 18.335], [5.155, 6.881, 17.392], [9.952, 7.303, 22.189], [9.948, 3.802, 22.184], [0.864, 9.046, 21.706], [7.363, 5.552, 23.286], [9.948, 0.18, 20.065], [5.891, 9.126, 19.489], [3.264, 7.31, 23.716], [0.629, 2.04, 19.597], [6.919, 2.718, 17.984], [7.168, 0.416, 19.542], [4.685, 0.318, 20.047], [6.111, 9.049, 21.702], [6.071, 7.303, 23.66], [3.258, 0.23, 18.327], [4.99, 3.787, 20.034], [6.067, 3.806, 23.658], [2.112, 5.558, 23.289], [10.083, 9.001, 18.142], [0.86, 2.051, 21.701], [2.114, 0.982, 16.936], [3.37, 4.658, 15.129], [6.111, 5.553, 21.701], [4.803, 4.447, 17.146], [0.861, 5.552, 21.704], [10.194, 3.814, 20.11], [0.277, 5.586, 17.919], [3.259, 0.309, 23.708], [8.832, 2.05, 21.894], [1.998, 3.354, 19.09], [0.821, 7.302, 23.664], [0.817, 0.307, 23.659], [10.018, 1.628, 17.871], [5.238, 5.579, 19.136], [5.081, 7.359, 20.082], [9.949, 0.302, 22.184], [5.598, 2.916, 16.714], [9.019, 9.642, 13.988], [1.268, 2.861, 12.921], [0.299, 0.433, 12.234], [3.916, 2.467, 12.499], [6.952, 4.081, 15.605], [5.004, 6.014, 14.872], [2.418, 1.65, 12.232], [7.445, 9.671, 14.955], [8.722, 6.316, 16.29], [5.212, 7.752, 14.254], [8.582, 4.817, 11.88], [5.675, 9.908, 14.363], [7.033, 1.741, 14.596], [9.009, 6.925, 18.439], [1.654, 3.706, 15.799], [0.137, 5.372, 15.772], [0.718, 9.129, 19.616], [4.556, 9.238, 17.919], [2.39, 5.11, 13.406], [3.064, 6.035, 18.914], [4.471, 2.78, 15.087], [3.493, 8.361, 14.606]]}, "structure_after_r2SCAN": {"cell_angstrom": [10.5, 10.5, 29.0], "elements": "Si O O Si O O Si O O O O O O O O O O O Si Si O Si O O O O Si Si O O Si O O Si Si O Si O Si Si O O O O Si Si O O O O O O O Si Si O O O Si Si Si O O Si O O O Si O O O Si O Hf Hf O Hf O O O Hf O O Hf O O O O O O Hf Hf Hf O O O O Hf O Hf Hf O O Hf Hf O O Hf O Hf Hf O Hf O Hf O Hf O O O O O Hf O O Hf O O O Hf O O O O O O O O O O O Hf O Hf Ti O O O O O O Ti Ti O Ti Ti O O Eu O Eu Ti O O O O O", "tags": "11011001011100100110111101100100010001010000011110010010001101101000101011122212211221222112121122221112122112222112111122112212112121122122111211111111111111111111111", "positions_angstrom": [[1.204, 4.408, 12.383], [3.335, 6.893, 9.727], [6.627, 9.704, 5.427], [9.762, 1.078, 10.976], [7.923, 6.558, 12.225], [6.718, 4.893, 7.621], [4.509, 2.993, 8.334], [5.871, 2.958, 9.207], [7.6, 8.615, 7.719], [7.764, 3.833, 13.098], [5.404, 7.244, 12.421], [7.0, 10.111, 9.719], [5.556, 5.339, 5.284], [1.045, 4.351, 5.945], [3.841, 9.561, 9.81], [8.348, 3.036, 8.284], [1.243, 9.675, 5.558], [7.72, 4.615, 10.205], [2.906, 8.324, 10.392], [0.204, 8.68, 6.334], [0.96, 8.945, 13.641], [6.969, 0.052, 11.284], [6.601, 7.782, 15.122], [1.308, 8.618, 10.236], [4.457, 6.346, 7.403], [8.263, 0.99, 11.52], [2.556, 9.076, 13.396], [7.862, 9.688, 6.504], [9.864, 2.401, 6.247], [10.031, 2.629, 10.569], [4.021, 10.445, 8.444], [7.293, 3.114, 5.836], [2.915, 6.08, 5.311], [1.004, 3.018, 9.906], [3.371, 5.82, 8.466], [4.822, 3.277, 6.755], [7.117, 3.914, 8.865], [10.134, 0.201, 9.675], [1.555, 5.878, 6.2], [6.785, 7.569, 11.675], [3.652, 4.265, 8.884], [3.831, 10.454, 5.323], [1.917, 5.953, 7.781], [3.85, 1.557, 8.533], [6.113, 4.17, 6.282], [7.731, 3.138, 14.593], [6.682, 7.517, 10.047], [3.035, 8.364, 12.016], [5.706, 0.843, 11.801], [1.891, 1.73, 6.176], [5.171, 9.845, 7.462], [1.416, 4.38, 10.734], [8.015, 0.734, 6.992], [0.844, 2.901, 6.681], [10.326, 10.118, 13.618], [9.223, 9.119, 5.826], [2.683, 10.059, 7.608], [0.941, 3.118, 8.294], [-0.006, 9.133, 9.474], [7.595, 8.644, 9.308], [2.395, 0.167, 6.121], [3.001, 0.165, 13.304], [7.143, 9.114, 12.06], [8.362, 2.306, 6.813], [10.228, 5.076, 12.631], [4.749, 7.971, 5.404], [0.517, 7.113, 5.943], [4.431, 6.442, 5.789], [9.114, 8.365, 9.875], [0.293, 8.938, 7.941], [1.944, 1.787, 10.395], [5.069, 9.499, 5.863], [7.288, 8.57, 18.518], [5.589, 1.95, 19.407], [4.993, 1.278, 13.596], [3.282, 9.019, 21.75], [4.399, 7.27, 22.039], [5.764, 0.267, 23.511], [0.101, 0.739, 14.696], [3.28, 5.524, 21.751], [4.397, 0.269, 22.036], [1.555, 0.367, 19.578], [2.177, 6.198, 15.947], [7.063, 9.013, 23.14], [3.282, 2.021, 21.749], [-0.232, 7.288, 19.942], [8.532, 5.516, 21.751], [5.808, 2.013, 21.553], [8.207, 0.263, 23.562], [6.767, 5.585, 18.268], [6.432, 5.908, 16.249], [1.814, 9.017, 23.144], [0.99, 5.098, 19.41], [2.958, 3.771, 23.563], [1.866, 8.726, 18.326], [4.355, 1.682, 17.763], [8.207, 3.762, 23.56], [4.397, 3.772, 22.037], [8.212, 7.265, 23.568], [7.059, 2.012, 23.137], [0.402, 1.991, 16.095], [7.613, 10.326, 16.347], [9.224, 3.228, 15.247], [1.811, 2.019, 23.139], [3.008, 7.379, 17.336], [0.515, 3.77, 23.513], [8.534, 9.013, 21.75], [8.404, 10.401, 18.204], [4.881, 6.833, 17.275], [9.651, 7.265, 22.042], [9.647, 3.764, 22.037], [0.562, 9.008, 21.56], [7.062, 5.514, 23.14], [9.63, 0.154, 19.931], [5.6, 9.091, 19.356], [2.963, 7.272, 23.57], [0.297, 2.015, 19.467], [6.655, 2.664, 17.898], [6.858, 0.364, 19.384], [4.38, 0.276, 19.912], [5.81, 9.011, 21.556], [5.77, 7.265, 23.513], [2.971, 0.186, 18.199], [4.677, 3.738, 19.902], [5.765, 3.768, 23.511], [1.811, 5.52, 23.143], [9.791, 8.964, 18.013], [0.558, 2.013, 21.555], [1.881, 0.918, 16.766], [3.166, 4.591, 15.115], [5.809, 5.515, 21.555], [4.504, 4.404, 17.01], [0.56, 5.513, 21.557], [9.895, 3.796, 19.966], [0.047, 5.563, 17.774], [2.958, 0.271, 23.561], [8.531, 2.012, 21.747], [1.658, 3.305, 18.894], [0.52, 7.264, 23.518], [0.516, 0.269, 23.512], [9.756, 1.563, 17.73], [4.91, 5.538, 19.03], [4.774, 7.33, 19.941], [9.648, 0.264, 22.038], [5.332, 2.853, 16.627], [8.874, 9.503, 13.89], [1.123, 2.845, 12.868], [0.164, 0.391, 12.174], [3.785, 2.46, 12.422], [6.715, 4.026, 15.528], [4.802, 5.936, 14.759], [2.285, 1.618, 12.203], [7.255, 9.574, 14.815], [8.419, 6.245, 16.191], [5.005, 7.656, 14.144], [8.502, 4.892, 11.865], [5.516, 9.886, 14.211], [6.879, 1.742, 14.405], [8.698, 6.82, 18.37], [1.446, 3.661, 15.686], [-0.093, 5.379, 15.586], [0.441, 9.103, 19.477], [4.279, 9.206, 17.79], [2.316, 5.082, 13.337], [2.781, 5.993, 18.765], [4.283, 2.71, 14.99], [3.331, 8.355, 14.624]]}, "run_times": ["melt and quench of 2 cells with the learned potential PET-MAD, 64 runs (167 atoms): 2,162 to 5,588 s each on 4 vCPUs (AMD EPYC, Intel Xeon).", "r²SCAN relaxation in VASP, 128 runs (167 atoms): 905 to 18,581 s each on 16 vCPUs (AMD EPYC, Intel Xeon).", "HSE06 single point in VASP, 4 runs (167 atoms): 1,545 to 2,309 s each on 16 vCPUs (AMD EPYC)."]}